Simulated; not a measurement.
{"formula": "Cs2SBr6", "space_group": "Fm-3m", "property": "Bader charges", "method": {"name": "r²SCAN+rVV10, with Bader's analysis of the density", "program": "our DFT code", "known_error": "In our tests on over 100 crystals, our DFT code's and VASP's mean charges of an element differed by 0.01 e in the median, and by about 0.3 e at most, in perchlorates, where our DFT code's match a calculation with all the electrons."}, "notes": ["A Bader charge is not an oxidation state: in a salt it's usually smaller, and in an alloy it also counts how the atoms share the space.", "Our own script averages the atoms' charges, and gives any maximum of the density on a bond between two like atoms of a non-metal or metalloid to those atoms.", "The remaining notes are on the crystal's structure and ground state.", "The gap of a halide in r²SCAN+rVV10 is typically 25 to 35% too narrow, by our tests."], "structure": {"cell": {"a": 10.577}, "sites": [["Cs", "8c", 0.25, 0.25, 0.25], ["S", "4a", 0, 0, 0], ["Br", "24e", 0.2375, 0, 0]], "relaxed_in": "r²SCAN+rVV10", "starting_structure": "a calculated one from the Open Quantum Materials Database"}, "values": {"mean_charges_e": {"Cs": 0.85, "S": 0.52, "Br": -0.37}, "mean_basin_volumes_Å3": {"Cs": 35.6, "S": 14.1, "Br": 35.0}}, "ground_state": {"method": "r²SCAN+rVV10", "program": "our DFT code", "energy_above_hull_meV_per_atom": 0, "magnetic_order": "none"}, "notes_on_the_results": {"notes": ["The remaining notes are on the crystal's structure and ground state.", "The crystal's relaxation began in space group I4/m with 9 atoms in the primitive cell, and ended within 0.03 Å of the higher symmetry of space group Fm-3m."]}, "run_times": {"this_property": ["Our DFT code, r²SCAN+rVV10 single point with Bader charges (9 atoms, 5×5×5 k-mesh): 33 s on 4 vCPUs (Intel Xeon)."]}}